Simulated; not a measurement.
{"formula": "BiMg2VO6", "space_group": "Cmcm", "property": "shifts of the vibrations at Γ with pressure", "method": {"name": "harmonic modes at Γ, from force constants by perturbation theory in r²SCAN, in cells with 2% less and more volume, with the shape and atoms relaxed", "program": "The DFT code, with our own scripts for the modes and their slopes", "known_error": "In our tests on 14 insulators without moments, half of 62 measured slopes, all under 10 cm⁻¹ per GPa, were met within 0.4, and nine in ten within 1.1."}, "notes": ["A Grüneisen parameter is −d ln ν/d ln V, and a slope is that times the frequency over the bulk modulus, both at zero pressure and 0 K.", "A line whose frequency is imaginary or zero is given no shift.", "In our tests, two codes' Grüneisen parameters differed by up to 0.15 for lines above 170 cm⁻¹, and mostly by up to 0.4 for those from 90 to 150, and none under 90 was compared. For a line near 90 cm⁻¹ that pressure softens fast, they were −5.9 and −4.4.", "Polar modes are taken at their transverse frequencies.", "A negative frequency is an imaginary one.", "Wavevectors q are in the reciprocal axes of the conventional cell. After ≡ comes the shortest equivalent one.", "The vibrations are calculated without spin–orbit coupling, which can shift them with such heavy atoms.", "The remaining notes are on the crystal's structure and ground state.", "With spin–orbit coupling a gap in r²SCAN is usually too narrow, so it needn't be nearer the real one than the gap without."], "caution": "Some of these results are doubtful; see the notes after them.", "values": {"highest_mode_slope_cm-1_per_GPa": 3.7, "highest_mode_gruneisen_parameter": 0.32, "least_gruneisen_parameter_of_modes_from_50_cm-1": -5.2, "modes": [{"frequency_cm-1": -26, "symmetry": "B1g", "allowed_in": "Raman", "gruneisen_parameter": null, "slope_cm-1_per_GPa": null, "kinetic_energy_and_motion": "O 72%"}, {"frequency_cm-1": 54, "symmetry": "B3u", "allowed_in": "infrared", "gruneisen_parameter": -3.9, "slope_cm-1_per_GPa": -2.6, "kinetic_energy_and_motion": "O 65%, Bi 18%, V 17%"}, {"frequency_cm-1": 64, "symmetry": "B1u", "allowed_in": "infrared", "gruneisen_parameter": -2.0, "slope_cm-1_per_GPa": -1.6, "kinetic_energy_and_motion": "O 48%, Bi 32%, V 17%"}, {"frequency_cm-1": 88, "symmetry": "B1g", "allowed_in": "Raman", "gruneisen_parameter": 0.3, "slope_cm-1_per_GPa": 0.3, "kinetic_energy_and_motion": "Bi 78%, O 17%"}, {"frequency_cm-1": 93, "symmetry": "B1u", "allowed_in": "infrared", "gruneisen_parameter": -5.2, "slope_cm-1_per_GPa": -5.8, "kinetic_energy_and_motion": "O 84%; turns VO₄ groups"}, {"frequency_cm-1": 101, "symmetry": "B3g", "allowed_in": "Raman", "gruneisen_parameter": 0.3, "slope_cm-1_per_GPa": 0.4, "kinetic_energy_and_motion": "O 47%, V 19%, Bi 19%"}, {"frequency_cm-1": 113, "symmetry": "B2u", "allowed_in": "infrared", "gruneisen_parameter": 0.7, "slope_cm-1_per_GPa": 0.9, "kinetic_energy_and_motion": "Bi 42%, O 28%, V 20%"}, {"frequency_cm-1": 134, "symmetry": "B2g", "allowed_in": "Raman", "gruneisen_parameter": -0.5, "slope_cm-1_per_GPa": -0.8, "kinetic_energy_and_motion": "O 60%, Mg 40%"}, {"frequency_cm-1": 145, "symmetry": "Ag", "allowed_in": "Raman", "gruneisen_parameter": 0.4, "slope_cm-1_per_GPa": 0.8, "kinetic_energy_and_motion": "Bi 95%"}, {"frequency_cm-1": 147, "symmetry": "B3g", "allowed_in": "Raman", "gruneisen_parameter": 0.3, "slope_cm-1_per_GPa": 0.5, "kinetic_energy_and_motion": "Bi 68%, O 31%"}, {"frequency_cm-1": 162, "symmetry": "B1g", "allowed_in": "Raman", "gruneisen_parameter": 0.1, "slope_cm-1_per_GPa": 0.2, "kinetic_energy_and_motion": "V 34%, Mg 30%, O 28%"}, {"frequency_cm-1": 175, "symmetry": "B3u", "allowed_in": "infrared", "gruneisen_parameter": 0.2, "slope_cm-1_per_GPa": 0.4, "kinetic_energy_and_motion": "O 42%, Mg 30%, Bi 19%"}, {"frequency_cm-1": 177, "symmetry": "B3g", "allowed_in": "Raman", "gruneisen_parameter": 1.19, "slope_cm-1_per_GPa": 2.5, "kinetic_energy_and_motion": "O 65%, V 25%"}, {"frequency_cm-1": 181, "symmetry": "Au", "allowed_in": "neither Raman nor infrared", "gruneisen_parameter": -0.03, "slope_cm-1_per_GPa": -0.1, "kinetic_energy_and_motion": "O 99%; turns VO₄ groups"}, {"frequency_cm-1": 185, "symmetry": "Ag", "allowed_in": "Raman", "gruneisen_parameter": 0.47, "slope_cm-1_per_GPa": 1.0, "kinetic_energy_and_motion": "V 41%, O 41%, Mg 17%; shifts VO₄ groups"}, {"frequency_cm-1": 250, "symmetry": "B1g", "allowed_in": "Raman", "gruneisen_parameter": 0.1, "slope_cm-1_per_GPa": 0.3, "kinetic_energy_and_motion": "Mg 70%, O 30%"}, {"frequency_cm-1": 253, "symmetry": "B2g", "allowed_in": "Raman", "gruneisen_parameter": 1.12, "slope_cm-1_per_GPa": 3.4, "kinetic_energy_and_motion": "O 89%"}, {"frequency_cm-1": 253, "symmetry": "B1u", "allowed_in": "infrared", "gruneisen_parameter": 0.72, "slope_cm-1_per_GPa": 2.2, "kinetic_energy_and_motion": "O 61%, Mg 31%"}, {"frequency_cm-1": 285, "symmetry": "B2u", "allowed_in": "infrared", "gruneisen_parameter": -0.5, "slope_cm-1_per_GPa": -1.7, "kinetic_energy_and_motion": "O 65%, Mg 28%; bends VO₄ groups"}, {"frequency_cm-1": 295, "symmetry": "Ag", "allowed_in": "Raman", "gruneisen_parameter": 0.96, "slope_cm-1_per_GPa": 3.4, "kinetic_energy_and_motion": "O 49%, Mg 44%"}, {"frequency_cm-1": 299, "symmetry": "Au", "allowed_in": "neither Raman nor infrared", "gruneisen_parameter": 1.66, "slope_cm-1_per_GPa": 6.0, "kinetic_energy_and_motion": "Mg 65%, O 35%"}, {"frequency_cm-1": 302, "symmetry": "B3u", "allowed_in": "infrared", "gruneisen_parameter": 0.6, "slope_cm-1_per_GPa": 2.2, "kinetic_energy_and_motion": "Mg 69%, O 21%"}, {"frequency_cm-1": 310, "symmetry": "B1u", "allowed_in": "infrared", "gruneisen_parameter": 0.14, "slope_cm-1_per_GPa": 0.5, "kinetic_energy_and_motion": "O 87%"}, {"frequency_cm-1": 321, "symmetry": "B1u", "allowed_in": "infrared", "gruneisen_parameter": 0.52, "slope_cm-1_per_GPa": 2.0, "kinetic_energy_and_motion": "O 75%, V 24%; bends VO₄ groups"}, {"frequency_cm-1": 343, "symmetry": "B3g", "allowed_in": "Raman", "gruneisen_parameter": 0.85, "slope_cm-1_per_GPa": 3.5, "kinetic_energy_and_motion": "O 58%, Mg 36%"}, {"frequency_cm-1": 344, "symmetry": "Au", "allowed_in": "neither Raman nor infrared", "gruneisen_parameter": 0.59, "slope_cm-1_per_GPa": 2.5, "kinetic_energy_and_motion": "O 78%, Mg 22%"}, {"frequency_cm-1": 348, "symmetry": "B2g", "allowed_in": "Raman", "gruneisen_parameter": 2.21, "slope_cm-1_per_GPa": 9.3, "kinetic_energy_and_motion": "O 78%, Mg 22%; stretches Mg–O"}, {"frequency_cm-1": 351, "symmetry": "B2u", "allowed_in": "infrared", "gruneisen_parameter": 0.46, "slope_cm-1_per_GPa": 1.9, "kinetic_energy_and_motion": "O 63%, Mg 37%"}, {"frequency_cm-1": 354, "symmetry": "Ag", "allowed_in": "Raman", "gruneisen_parameter": 0.01, "slope_cm-1_per_GPa": 0.1, "kinetic_energy_and_motion": "O 72%, Mg 18%; bends VO₄ groups"}, {"frequency_cm-1": 359, "symmetry": "B1g", "allowed_in": "Raman", "gruneisen_parameter": 1.12, "slope_cm-1_per_GPa": 4.8, "kinetic_energy_and_motion": "O 64%, V 19%, Mg 16%"}, {"frequency_cm-1": 385, "symmetry": "B1g", "allowed_in": "Raman", "gruneisen_parameter": 1.37, "slope_cm-1_per_GPa": 6.3, "kinetic_energy_and_motion": "O 56%, Mg 43%; stretches Mg–O"}, {"frequency_cm-1": 388, "symmetry": "B2u", "allowed_in": "infrared", "gruneisen_parameter": 0.82, "slope_cm-1_per_GPa": 3.8, "kinetic_energy_and_motion": "Mg 94%; stretches Mg–O"}, {"frequency_cm-1": 388, "symmetry": "B3u", "allowed_in": "infrared", "gruneisen_parameter": 1.15, "slope_cm-1_per_GPa": 5.4, "kinetic_energy_and_motion": "Mg 47%, O 30%, V 22%; stretches Mg–O"}, {"frequency_cm-1": 389, "symmetry": "B2g", "allowed_in": "Raman", "gruneisen_parameter": 0.43, "slope_cm-1_per_GPa": 2.0, "kinetic_energy_and_motion": "O 86%"}, {"frequency_cm-1": 390, "symmetry": "B3g", "allowed_in": "Raman", "gruneisen_parameter": 0.96, "slope_cm-1_per_GPa": 4.5, "kinetic_energy_and_motion": "Mg 47%, O 37%; stretches Mg–O"}, {"frequency_cm-1": 399, "symmetry": "Ag", "allowed_in": "Raman", "gruneisen_parameter": 0.69, "slope_cm-1_per_GPa": 3.3, "kinetic_energy_and_motion": "Mg 69%, O 28%"}, {"frequency_cm-1": 409, "symmetry": "B2u", "allowed_in": "infrared", "gruneisen_parameter": 0.33, "slope_cm-1_per_GPa": 1.6, "kinetic_energy_and_motion": "O 61%, V 33%; bends VO₄ groups"}, {"frequency_cm-1": 410, "symmetry": "B1u", "allowed_in": "infrared", "gruneisen_parameter": 2.46, "slope_cm-1_per_GPa": 12.2, "kinetic_energy_and_motion": "O 57%, Mg 38%; stretches Mg–O"}, {"frequency_cm-1": 421, "symmetry": "B3u", "allowed_in": "infrared", "gruneisen_parameter": 1.61, "slope_cm-1_per_GPa": 8.2, "kinetic_energy_and_motion": "O 67%, Mg 31%; stretches Mg–O"}, {"frequency_cm-1": 442, "symmetry": "Au", "allowed_in": "neither Raman nor infrared", "gruneisen_parameter": 1.58, "slope_cm-1_per_GPa": 8.4, "kinetic_energy_and_motion": "O 88%; stretches Mg–O"}, {"frequency_cm-1": 445, "symmetry": "Ag", "allowed_in": "Raman", "gruneisen_parameter": 0.84, "slope_cm-1_per_GPa": 4.5, "kinetic_energy_and_motion": "O 52%, Mg 35%; stretches Mg–O"}, {"frequency_cm-1": 450, "symmetry": "B2g", "allowed_in": "Raman", "gruneisen_parameter": 1.41, "slope_cm-1_per_GPa": 7.7, "kinetic_energy_and_motion": "O 87%; stretches Mg–O"}, {"frequency_cm-1": 479, "symmetry": "B3g", "allowed_in": "Raman", "gruneisen_parameter": 1.31, "slope_cm-1_per_GPa": 7.6, "kinetic_energy_and_motion": "O 97%"}, {"frequency_cm-1": 483, "symmetry": "B1g", "allowed_in": "Raman", "gruneisen_parameter": 1.05, "slope_cm-1_per_GPa": 6.1, "kinetic_energy_and_motion": "O 70%, Mg 24%; bends VO₄ groups"}, {"frequency_cm-1": 491, "symmetry": "B2u", "allowed_in": "infrared", "gruneisen_parameter": 1.13, "slope_cm-1_per_GPa": 6.7, "kinetic_energy_and_motion": "O 86%; stretches Mg–O"}, {"frequency_cm-1": 521, "symmetry": "B3u", "allowed_in": "infrared", "gruneisen_parameter": 0.8, "slope_cm-1_per_GPa": 5.0, "kinetic_energy_and_motion": "O 81%; bends VO₄ groups"}, {"frequency_cm-1": 538, "symmetry": "B1g", "allowed_in": "Raman", "gruneisen_parameter": 1.41, "slope_cm-1_per_GPa": 9.1, "kinetic_energy_and_motion": "O 93%; stretches Mg–O"}, {"frequency_cm-1": 550, "symmetry": "Ag", "allowed_in": "Raman", "gruneisen_parameter": 1.12, "slope_cm-1_per_GPa": 7.4, "kinetic_energy_and_motion": "O 86%; stretches Mg–O"}, {"frequency_cm-1": 586, "symmetry": "B2u", "allowed_in": "infrared", "gruneisen_parameter": 0.79, "slope_cm-1_per_GPa": 5.6, "kinetic_energy_and_motion": "O 97%"}, {"frequency_cm-1": 755, "symmetry": "B1u", "allowed_in": "infrared", "gruneisen_parameter": 0.81, "slope_cm-1_per_GPa": 7.4, "kinetic_energy_and_motion": "O 64%, V 36%; stretches V–O antisymmetrically"}, {"frequency_cm-1": 791, "symmetry": "B3g", "allowed_in": "Raman", "gruneisen_parameter": 0.92, "slope_cm-1_per_GPa": 8.7, "kinetic_energy_and_motion": "O 66%, V 34%; stretches V–O antisymmetrically"}, {"frequency_cm-1": 863, "symmetry": "B2u", "allowed_in": "infrared", "gruneisen_parameter": 0.72, "slope_cm-1_per_GPa": 7.5, "kinetic_energy_and_motion": "O 84%, V 16%; stretches V–O"}, {"frequency_cm-1": 874, "symmetry": "Ag", "allowed_in": "Raman", "gruneisen_parameter": 0.74, "slope_cm-1_per_GPa": 7.8, "kinetic_energy_and_motion": "O 80%, V 19%; stretches V–O"}, {"frequency_cm-1": 892, "symmetry": "B3u", "allowed_in": "infrared", "gruneisen_parameter": 0.42, "slope_cm-1_per_GPa": 4.5, "kinetic_energy_and_motion": "O 71%, V 29%; stretches V–O antisymmetrically"}, {"frequency_cm-1": 929, "symmetry": "B1g", "allowed_in": "Raman", "gruneisen_parameter": 0.39, "slope_cm-1_per_GPa": 4.4, "kinetic_energy_and_motion": "O 71%, V 29%; stretches V–O antisymmetrically"}, {"frequency_cm-1": 936, "symmetry": "Ag", "allowed_in": "Raman", "gruneisen_parameter": 0.37, "slope_cm-1_per_GPa": 4.1, "kinetic_energy_and_motion": "O 90%; stretches V–O"}, {"frequency_cm-1": 953, "symmetry": "B2u", "allowed_in": "infrared", "gruneisen_parameter": 0.32, "slope_cm-1_per_GPa": 3.7, "kinetic_energy_and_motion": "O 88%; stretches V–O"}], "bulk_modulus_GPa": 83, "percent_change_of_axes_for_1_percent_of_volume": {"a": 0.25, "b": 0.54, "c": 0.21}}, "structure": {"cell": {"a": 7.909, "b": 12.312, "c": 5.448}, "sites": [["Bi", "4c", 0, 0.0921, 0.25], ["Mg", "8g", 0.1918, 0.4114, 0.25], ["V", "4c", 0, 0.6981, 0.25], ["O", "8e", 0.1693, 0, 0], ["O", "8f", 0, 0.3838, 0.0084], ["O", "8g", 0.1744, 0.7761, 0.25]], "relaxed_in": "r²SCAN", "starting_structure": "a calculated one from the Materials Project"}, "ground_state": {"method": "r²SCAN", "program": "dft", "energy_above_hull_meV_per_atom": 6, "magnetic_order": "none"}, "notes_on_the_results": {"notes": ["The lowest frequency is too near zero to tell whether the crystal would distort, since for such a vibration a real one under 29 cm⁻¹ can't be told from an imaginary one.", "Its harmonic spectrum, by frozen waves, has a mode of 42i cm⁻¹ at the zone-boundary point q = (1, 0, 0) ≡ (0, 1, 0), so the crystal may distort at 0 K, and all of this is for the undistorted structure.", "The remaining notes are on the crystal's structure and ground state.", "Without spin–orbit coupling, a wide gap in r²SCAN of an oxide of Bi is typically within about 10% of the measured edge of absorption."]}, "run_times": {"this_property": ["r²SCAN relaxation in a fixed cell, 6 runs (20 atoms, 175 k-points): from 14 s (2 steps) to 21 s (5 steps) on 16 vCPUs, summing to 1.7 min.", "r²SCAN DFPT Γ-point phonons with their ground state, 3 runs (20 atoms, 48 k-points): 22 to 36 s each on 16 vCPUs (AMD EPYC), summing to 94 s.", "Together these used 52 vCPU-minutes."]}}